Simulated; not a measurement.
{"formula": "Cu2Al", "space_group": "Cmcm", "property": "electric field gradients and quadrupole couplings", "method": {"name": "r²SCAN", "program": "dft", "known_error": "In our tests on 74 crystals, 83 quadrupole couplings of various elements lay typically 10% from the measured ones, and within 25% four times in five, though small ones can be far off."}, "notes": ["The gradients are for atoms at rest. Vzz is the tensor's principal value of largest size. A coupling is the size of eQVzz/h, for the isotope's tabulated quadrupole moment Q (Stone, IAEA, INDC(NDS)-0833, 2021). A site's number counts its element's sites in the structure's order."], "caution": "Some of these results are doubtful; see the notes after them.", "values": {"sites": {"Cu1": {"Vzz_1e21_V_per_m2": -1.14, "asymmetry": 0.79, "Vzz_axis": "along b", "isotope": "63Cu", "quadrupole_coupling_size_MHz": 6.06, "highest_NQR_line_MHz": 3.33}, "Cu2": {"Vzz_1e21_V_per_m2": 1.83, "asymmetry": 0.2, "Vzz_axis": "along b", "isotope": "63Cu", "quadrupole_coupling_size_MHz": 9.73, "highest_NQR_line_MHz": 4.9}, "Al": {"Vzz_1e21_V_per_m2": -0.41, "asymmetry": 0.94, "isotope": "27Al", "quadrupole_coupling_size_MHz": 1.46, "highest_NQR_line_MHz": 0.389}}}, "structure": {"cell": {"a": 2.842, "b": 12.664, "c": 4.12}, "sites": [["Cu", "4c", 0, 0.0661, 0.25], ["Cu", "4c", 0, 0.7313, 0.25], ["Al", "4c", 0, 0.399, 0.25]], "relaxed_in": "r²SCAN", "starting_structure": "a calculated one from the Alexandria database"}, "ground_state": {"method": "r²SCAN", "program": "dft", "energy_above_hull_meV_per_atom": 14, "magnetic_order": "none"}, "notes_on_the_results": {"notes": ["By Löwdin's projections, Cu1's d orbitals hold 9.73 electrons, and dxy + dx²−y² − (dxz + dyz)/2 − dz² is −0.01, with z along the axis of Vzz; Cu2's d orbitals hold 9.76 electrons, and dxy + dx²−y² − (dxz + dyz)/2 − dz² is +0.03, with z along the axis of Vzz. These counts move charge from anions to cations, so they compare only between sites with like neighbours, and to about 0.03 electron. A positive imbalance makes Vzz more positive, but uneven p orbitals, which aren't counted, often outweigh it.", "At Al, a coarser mesh of k-points may change the gradient by up to a quarter, or by 0.04 × 10²¹ V/m² where it is small.", "Where the asymmetry is near 1, Vzz's sign and axis say little.", "The remaining notes are on the crystal's structure and ground state.", "The crystal's relaxation moved far from the starting structure.", "Another structure of this formula, one built by analogy with a form of Ag₂Al, in space group Cmcm too but with its atoms arranged differently, lies 6 meV per atom below the crystal."]}, "run_times": {"this_property": ["r²SCAN single point with electric field gradients (6 atoms, 5,390 k-points): 12 s on 16 vCPUs (AMD EPYC).", "r²SCAN single point with electric field gradients (6 atoms, 2,500 k-points): 35 s on 4 vCPUs (Intel Xeon).", "r²SCAN single point (6 atoms, 1,296 k-points): 16 s on 4 vCPUs (AMD EPYC).", "Together these used 6.6 vCPU-minutes."]}}